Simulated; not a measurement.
{"formula": "Sr2CaPd4Zn3", "space_group": "P-4m2", "property": "orbital make-up of the electronic states", "method": {"name": "r²SCAN, with Löwdin's projections of the states", "program": "our DFT code", "known_error": "In our tests on 61 crystals, our DFT code and VASP agreed within 0.05 eV on a centre and 1 point on a share nine times in ten, but another choice of orbitals often changes a share by 10 to 60% of itself, and typically moves a centre by 0.1 eV, or by 0.3 for an early metal's d and 0.7 for a metal's p."}, "notes": ["Our DFT code projects the states on free atoms' orbitals, made orthogonal by Löwdin's method, and our own script averages over energy, so counts and shares are approximate.", "A shell's centre is the mean energy of the middle 80% of its filled states, over all its element's atoms, and its marks are the means around their 10% and 90% points. Its count includes its share of the bonds, so a formally empty shell has one too.", "In our tests against measurement (in arXiv:1505.05245 and arXiv:2007.11150), r²SCAN put the d states of Zn and Cd 1.6 to 3.2 eV too high.", "Energies are from the Fermi level, and states are counted down to −12 eV, or −17 for Zn 3d. A shell may have gaps between its marks, so its centre is a mean and needn't be a level. Weight in a distant band can pull a mark far out, and the centre too.", "Densities of states are of both spins, and are converged to about 5%, except beside narrow peaks and in dips. Those at the Fermi level are averaged over about 0.1 eV, so beside a steep edge they take in its tail.", "The empty d shells of Sr and Ca are projected on for the shares, and not for the counts.", "The d shells of Sr and Ca are wide enough to take in part of the neighbours' states, so their weight at the Fermi level can be too high."], "caution": "Some of these results are doubtful; see the notes after them.", "values": {"filled_shells": {"Pd 4d": {"electrons_per_atom": 9.7, "centre_eV": -3.07, "lower_mark_eV": -4.2, "upper_mark_eV": -2.3}, "Zn 3d": {"electrons_per_atom": 10.0, "centre_eV": -7.34, "lower_mark_eV": -7.4, "upper_mark_eV": -7.2}}, "states_at_the_fermi_level_per_eV_per_atom": 0.41, "mean_states_per_eV_per_atom_in_ranges_from_the_fermi_level": {"−1.5 to 0 eV": 0.29, "−0.3 to 0 eV": 0.29, "0 to 0.3 eV": 0.5, "0 to 1.5 eV": 0.54}, "shares_at_the_fermi_level_percent": {"Sr 4d": 22, "Pd 4d": 12, "Ca 3d": 8, "the rest": 57}, "states_at_the_fermi_level_per_eV_per_atom_of_its_element": {"Sr 4d": 0.45, "Ca 3d": 0.35, "Pd 4d": 0.12, "Zn 3d": 0.006}}, "structure": {"cell": {"a": 4.353, "c": 11.218}, "sites": [["Sr", "2g", 0, 0.5, 0.2745], ["Ca", "1a", 0, 0, 0], ["Pd", "1c", 0.5, 0.5, 0.5], ["Pd", "1d", 0, 0, 0.5], ["Pd", "2g", 0, 0.5, 0.8448], ["Zn", "1b", 0.5, 0.5, 0], ["Zn", "2g", 0, 0.5, 0.6172]], "relaxed_in": "r²SCAN", "starting_structure": "a calculated one from the Alexandria database"}, "ground_state": {"method": "r²SCAN", "program": "our DFT code", "energy_above_hull_meV_per_atom": 55, "magnetic_order": "none"}, "notes_on_the_results": {"notes": ["Within 1.5 eV of the Fermi level the density of states, per eV and atom and averaged over about 0.1 eV, is highest (0.63) at +1.35 eV. Within 1.5 eV of the Fermi level it is lowest (0.22) at −0.30 eV.", "The rest of the states lies in shells that aren't named, such as most elements' outer s, or in no orbital, as between the atoms. At the Fermi level it is so large that the named shells are a poor description. Most metals' empty p shells aren't projected on, so their neighbours' counts and shares take in part of that weight."]}, "run_times": {"this_property": ["Our DFT code, r²SCAN single point with density of states, 2 runs (10 atoms, 256 k-points, 1,350-point k-mesh for the density of states): 35 to 38 s each on 16 vCPUs (AMD EPYC).", "Of these, the runs added for the analysis of the shells (methods run: r²SCAN) used 9.3 vCPU-minutes.", "Of these, the runs added for the analysis of the Fermi level (methods run: r²SCAN) used 10 vCPU-minutes.", "A calculation may also rest on runs that weren't added for it."]}}